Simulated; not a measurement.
{"formula": "NaAgCa2Br6", "space_group": "R3", "property": "refractive index and optical absorption", "method": {"name": "r²SCAN+rVV10 by independent particles, moved to HSE06's gap, without excitons, local fields, phonons or spin–orbit coupling", "program": "dft", "known_error": "In our tests on 54 crystals with direct gaps over 1.2 eV, it missed the refractive index measured below the gap by 3% on average, while Abbe numbers were about a quarter too high, and absorption near the edge was often only half the measured."}, "notes": ["The onsets rest on HSE06's gap, which is too narrow in such halides, and leave out excitons, which lower a real edge and so take back part of that error. In our tests on five, that gap lay from 1.5 eV under the measured edge of absorption to 0.3 above it.", "The remaining notes are on the crystal's structure and ground state.", "r²SCAN+rVV10 puts Cu's and Ag's filled d levels too high, so such a compound's gap is typically 1 to 2 eV too narrow, and can close."], "structure": {"cell": {"a": 7.212, "c": 19.768}, "sites": [["Na", "3a", 0, 0, 0], ["Ag", "3a", 0, 0, 0.4996], ["Ca", "3a", 0, 0, 0.1919], ["Ca", "3a", 0, 0, 0.6912], ["Br", "9b", 0.0193, 0.3516, 0.7657], ["Br", "9b", 0.0245, 0.6713, 0.2649]], "relaxed_in": "r²SCAN+rVV10", "starting_structure": "a calculated one from the Alexandria database"}, "values": {"refractive_index_at_long_wavelengths": 1.8, "electronic_permittivity": 3.25, "refractive_index_at_589_nm": 1.84, "birefringence_at_long_wavelengths": 0.005, "birefringence_at_589_nm": 0.005, "abbe_number": 33, "onset_of_direct_absorption_at_1_per_μm_eV": 5.35, "onset_above_band_gap_eV": 0.71, "onset_of_direct_absorption_at_10_per_μm_eV": 5.94, "direct_absorption_at_589_nm_per_μm": 0, "efficiency_of_an_ideal_solar_cell_0.5_μm_thick_by_direct_absorption_percent": 0.0}, "ground_state": {"method": "r²SCAN+rVV10", "program": "dft", "energy_above_hull_meV_per_atom": 20, "magnetic_order": "none"}, "notes_on_the_results": {"notes": ["Every transition is moved up by 0.81 eV, which makes the least direct gap 4.65 eV, as in HSE06. The band gap in HSE06 is 4.63 eV, and without phonons nothing is absorbed between the two.", "The transition across r²SCAN+rVV10's least direct gap, at Γ, is weak: its Kane energy 2|p|²/m is 0.17 eV, as a mean over polarisations (0.25 across c and 0.00 along c). That is summed over the 2 transitions within about 0.03 eV of the lowest. The first transition at that point whose mean Kane energy is 1 eV or more lies 0.78 eV higher.", "Direct absorption that is under 1 per μm, but can still matter in a thick piece, begins at the least direct gap of 4.65 eV.", "Some polarisation reaches 1 per μm at 5.28 eV, and at 5.40 eV all of them do, a spread of 0.12 eV. By axis, it is first reached at 5.28 eV across c and 5.40 eV along c.", "Up to 12 eV, the mean ε₂, smoothed by 0.1 eV, has peaks of 2.5 at 6.4 eV and 4.7 at 7.2 eV."]}, "run_times": {"this_property": ["HSE06 single point with band energies (10 atoms, 25 k-points, bands at 4 k-points): 28 s on 16 vCPUs (Intel Xeon).", "r²SCAN+rVV10 single point with independent-particle optics (10 atoms, 4×4×4 k-mesh, 108 bands, k·p interpolation between the k-points): 95 s on 4 vCPUs (Intel Xeon).", "r²SCAN+rVV10 single point with independent-particle optics (10 atoms, 4×4×4 k-mesh, 1 k-point for the optics, 36 empty bands): 70 s on 4 vCPUs (Intel Xeon).", "Together these used 18 vCPU-minutes."]}}